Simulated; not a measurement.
{"material": "amorphous SiO₂/largely crystalline HfO₂ with an oxide layer of 50% Dy and 50% Po", "family": "dipole layers between amorphous silica and largely crystalline hafnia", "design": {"dopant": "Dy", "codopant": "Po", "share": 50}, "added_cations_1e14_per_cm2": {"Dy": 3.63, "Po": 3.63}, "method": "Learned potentials made this structure. NEP89 quenched the two films, and PET-MAD relaxed them, and then, with every mass set to 25 u, melted the middle of the stack at 5000 K, held it at 3200 K for 4.5 ps, cooled it to 1400 K in 9 ps and then to 100 K, and relaxed it. r²SCAN in our DFT code at 500 eV (PAW, Γ point, dipole correction) then relaxed it for up to 12 steps, towards 0.12 eV/Å. Atoms tagged 0 stayed where the potentials put them, and those tagged 2 moved as one body. The undoped stacks' and crystalline oxides' values were calculated beforehand in our DFT code, with the same PAW files. A threshold shift is the vacuum step of a blank, which is the same stack with a layer of HfO₂, less this stack's. The learned potential is poor for open 4f shells, so it melted Y in place of Dy, and only the DFT relaxation tells the two apart. There Dy is trivalent, with its 4f electrons held in the core, so their levels are left out of the gap.", "check_against_measurements": "This method missed its check: for six elements, differences between mean shifts were 0.32 V off, where 0.25 was allowed and predicting no change gives 0.44. That supports a large change's direction, and not its size. The other quantities are unchecked. Measured with Dy alone, in other stacks: about −0.25 V from a 1 nm cap, of which an unknown share reached the interface (Van Elshocht et al., Journal of Vacuum Science and Technology B 27, 209, 2009). No measured shift was compared for Po.", "limits": "There is no silicon channel, gate metal or fixed charge, and the layer was put at the interface by hand. The potentials have no explicit long-range electrostatics. PET-MAD's energies favour large dipoles more than r²SCAN's do, so it probably exaggerates differences between layers. The slab's free faces can set its gap. The melt's height is fixed by an assumed volume for each oxide, which the added thickness mostly repeats.", "note": "This is one small glass. Its step scatters from glass to glass by 0.6 to 1.2 V, depending on the layer, so only the mean of many is a prediction. A state's shares are as our DFT code divides it among the atoms, and another division would give other shares.", "caution": "Some of these results are doubtful; see the notes after them.", "zero_of_the_shifts": "The blank only adds HfO₂ to HfO₂, which should shift nothing, yet its vacuum step lies 0.26 ± 0.05 V from that of the stack with no layer, for an unknown cause. So the zero of these shifts is unsure by about that much, and those from the blank were mostly more negative than the measured ones.", "threshold_shift_of_all_cells_V": {"mean": -0.681, "standard_error": 0.073, "cells": 126, "mean_from_the_stack_with_no_layer": -0.402}, "r2SCAN": {"vacuum_step_hafnia_less_silica_eV": -0.857, "slab_gap_eV": 3.193, "highest_filled_state_shares": {"Si": 0.0, "O": 0.96, "Hf": 0.04, "Dy": 0.0, "Po": 0.0}, "lowest_empty_state_shares": {"Si": 0.03, "O": 0.47, "Hf": 0.03, "Dy": 0.01, "Po": 0.46}, "threshold_shift_V": -0.926, "largest_force_left_eV_per_angstrom": 0.134, "dopants": {"Dy": {"effective_coordination_number": 5.13, "oxygen_bond_angstrom": 2.259, "share_of_its_oxygens_on_Si": 0.62, "share_of_its_oxygens_on_Hf": 0.38}, "Po": {"effective_coordination_number": 3.76, "oxygen_bond_angstrom": 2.103, "share_of_its_oxygens_on_Si": 0.33, "share_of_its_oxygens_on_Hf": 0.61}}, "Si_O_Si_bridges": 38, "oxygens_on_one_Si": 20, "O_O_bonds": 0}, "structure_from_the_learned_potentials": {"cell_angstrom": [10.5, 10.5, 29.0], "elements": "Si Si Si O O Si O Si O O O O O Si O Si O Si O O O Si O O Si O O O O O Si Si Si O Si Si O Si O O O O Si O Si O O O O O Si Si O O O Si Si O O O Si O O Si O O O O O O O O O O Hf O Hf Hf Hf O O Hf O O O O O O Hf Hf O Hf Hf O O Hf Hf O O Hf Hf Hf O O O Hf O Hf O Hf Hf O O O O O Hf O O Hf O O O O O O O O O O Hf O O O O O Hf O O Hf O O O Hf O Dy O Dy O O Dy Po Po Po O O O O O O O O O Dy Po O", "tags": "0111111110000101010111011111001000110011111001111100000000010000100101112111222211211221122121221212212121112212111211221111212112112221212222211111111111111111111111", "positions_angstrom": [[6.223, 4.49, 6.441], [5.399, 4.428, 9.272], [9.42, 1.947, 10.568], [4.005, 3.179, 12.312], [2.206, 10.154, 15.972], [2.338, 5.386, 9.926], [1.116, 4.963, 8.969], [9.134, 7.33, 11.61], [3.465, 8.99, 13.795], [4.187, 0.811, 5.791], [7.568, 8.087, 5.892], [6.368, 3.982, 7.969], [7.666, 4.291, 5.693], [7.287, 0.789, 12.147], [9.73, 7.758, 7.374], [4.512, 3.526, 18.173], [4.166, 2.169, 7.985], [1.208, 0.237, 12.091], [9.373, 4.705, 7.628], [8.916, 7.997, 13.033], [4.517, 1.885, 18.153], [7.219, 5.934, 16.214], [4.89, 8.663, 6.246], [5.272, 8.177, 10.74], [2.846, 8.824, 15.273], [3.763, 4.802, 9.287], [6.036, 5.754, 9.898], [2.851, 10.382, 18.605], [3.679, 10.112, 8.084], [10.27, 10.38, 7.101], [7.534, 0.168, 9.204], [9.988, 9.17, 8.115], [6.169, 7.696, 6.701], [6.127, 0.39, 8.266], [6.373, 7.348, 9.907], [4.819, 2.255, 11.312], [9.416, 6.224, 5.344], [9.2, 7.764, 5.839], [9.849, 3.414, 10.059], [4.401, 4.282, 16.811], [0.342, 10.191, 13.292], [9.92, 5.889, 11.815], [1.25, 8.341, 10.142], [8.571, 9.499, 8.792], [10.389, 3.931, 8.64], [7.117, 10.39, 10.772], [8.536, 1.444, 9.276], [8.333, 1.994, 11.791], [7.822, 7.325, 10.657], [7.628, 0.138, 13.538], [9.216, 4.729, 5.998], [3.746, 9.859, 6.464], [6.428, 7.874, 8.325], [5.076, 3.48, 5.836], [2.205, 9.547, 5.924], [0.645, 10.102, 5.768], [0.906, 2.618, 6.098], [0.977, 9.071, 8.735], [0.717, 1.18, 5.296], [5.666, 3.161, 10.28], [3.995, 2.358, 6.365], [5.842, 6.102, 6.403], [2.51, 2.918, 5.973], [4.596, 0.791, 8.747], [4.254, 0.999, 10.322], [0.59, 2.769, 7.718], [10.373, 3.712, 5.422], [1.944, 9.44, 11.152], [10.183, 8.895, 5.073], [10.278, 8.132, 10.731], [0.233, 1.073, 11.014], [4.996, 0.713, 15.77], [9.805, 4.648, 22.105], [3.404, 5.456, 14.089], [9.851, 7.306, 19.774], [8.041, 0.597, 20.201], [1.056, 0.513, 22.398], [6.305, 8.422, 23.495], [2.801, 3.175, 23.497], [6.305, 9.895, 22.106], [4.554, 6.178, 20.249], [9.885, 2.049, 19.778], [6.304, 1.923, 21.912], [9.397, 1.918, 15.538], [4.072, 8.458, 16.335], [4.553, 1.878, 23.87], [1.054, 1.883, 23.87], [1.826, 2.616, 14.897], [6.318, 1.752, 19.704], [9.804, 3.177, 23.497], [2.806, 9.898, 22.112], [8.094, 10.184, 18.216], [6.301, 3.174, 23.497], [1.044, 3.179, 20.129], [1.054, 7.131, 23.871], [9.808, 8.426, 23.499], [2.669, 1.736, 19.682], [2.805, 1.926, 21.912], [8.073, 3.069, 20.097], [4.554, 0.511, 22.397], [4.552, 5.76, 22.391], [1.042, 10.109, 17.745], [6.308, 7.172, 21.908], [0.997, 8.504, 19.23], [8.05, 1.879, 23.868], [0.535, 2.859, 16.245], [8.161, 5.911, 20.148], [1.232, 4.677, 18.768], [8.055, 7.129, 23.864], [1.054, 5.765, 22.394], [4.483, 10.246, 17.435], [1.05, 4.326, 23.924], [8.455, 8.466, 19.079], [9.846, 3.583, 18.309], [1.003, 0.676, 20.296], [4.553, 4.32, 23.918], [7.949, 4.421, 18.653], [10.392, 8.744, 16.579], [9.81, 1.928, 21.914], [2.805, 8.424, 23.497], [5.693, 1.271, 12.315], [2.554, 6.312, 18.192], [2.654, 0.848, 12.51], [4.375, 8.394, 18.976], [8.053, 4.321, 23.92], [6.642, 6.273, 17.78], [9.807, 9.898, 22.11], [8.506, 6.852, 15.82], [9.856, 0.585, 18.257], [6.304, 4.645, 22.105], [2.735, 7.466, 19.739], [5.452, 3.24, 14.491], [4.556, 7.127, 23.864], [2.803, 7.175, 21.91], [9.815, 7.177, 21.911], [1.133, 4.778, 16.707], [8.053, 5.76, 22.393], [7.739, 4.424, 16.551], [2.801, 4.648, 22.109], [8.054, 0.51, 22.397], [4.556, 9.568, 23.922], [8.053, 9.57, 23.923], [1.057, 9.574, 23.927], [0.019, 6.671, 16.23], [7.468, 1.916, 17.819], [4.11, 9.581, 11.878], [5.9, 3.771, 19.038], [9.232, 9.478, 14.521], [1.458, 1.835, 17.703], [10.04, 6.153, 18.161], [3.635, 1.805, 14.354], [7.333, 1.763, 15.758], [6.092, 7.386, 19.588], [5.2, 4.855, 13.426], [2.249, 7.059, 10.034], [1.084, 6.057, 20.303], [4.525, 1.017, 20.415], [1.882, 7.469, 15.376], [2.096, 4.875, 11.456], [6.123, 10.302, 18.589], [3.166, 3.755, 19.091], [5.942, 6.056, 15.189], [7.804, 10.258, 16.206], [3.676, 6.161, 16.24], [1.197, 6.141, 12.916], [0.159, 5.485, 14.484]]}, "structure_after_r2SCAN": {"cell_angstrom": [10.5, 10.5, 29.0], "elements": "Si Si Si O O Si O Si O O O O O Si O Si O Si O O O Si O O Si O O O O O Si Si Si O Si Si O Si O O O O Si O Si O O O O O Si Si O O O Si Si O O O Si O O Si O O O O O O O O O O Hf O Hf Hf Hf O O Hf O O O O O O Hf Hf O Hf Hf O O Hf Hf O O Hf Hf Hf O O O Hf O Hf O Hf Hf O O O O O Hf O O Hf O O O O O O O O O O Hf O O O O O Hf O O Hf O O O Hf O Dy O Dy O O Dy Po Po Po O O O O O O O O O Dy Po O", "tags": "0111111110000101010111011111001000110011111001111100000000010000100101112111222211211221122121221212212121112212111211221111212112112221212222211111111111111111111111", "positions_angstrom": [[6.223, 4.49, 6.441], [5.411, 4.436, 9.268], [9.474, 1.91, 10.559], [3.875, 3.088, 12.196], [1.985, 9.632, 15.866], [2.343, 5.389, 9.871], [1.123, 4.969, 8.915], [9.156, 7.281, 11.528], [3.083, 8.447, 13.52], [4.187, 0.811, 5.791], [7.568, 8.087, 5.892], [6.368, 3.982, 7.969], [7.666, 4.291, 5.693], [7.274, 0.72, 12.068], [9.73, 7.758, 7.374], [4.126, 2.999, 17.843], [4.166, 2.169, 7.985], [1.255, 0.205, 12.068], [9.373, 4.705, 7.628], [9.046, 7.79, 13.036], [4.135, 1.369, 17.866], [6.92, 5.488, 16.041], [4.89, 8.663, 6.246], [5.247, 8.145, 10.749], [2.599, 8.361, 15.049], [3.784, 4.832, 9.252], [6.068, 5.746, 9.91], [2.558, 9.892, 18.408], [3.679, 10.112, 8.084], [10.27, 10.38, 7.101], [7.54, 0.176, 9.167], [9.988, 9.17, 8.115], [6.169, 7.696, 6.701], [6.127, 0.39, 8.266], [6.362, 7.354, 9.904], [4.798, 2.201, 11.266], [9.416, 6.224, 5.344], [9.2, 7.764, 5.839], [9.868, 3.393, 10.058], [3.948, 3.607, 16.387], [0.311, 10.095, 13.169], [9.904, 5.82, 11.555], [1.278, 8.351, 10.133], [8.571, 9.499, 8.792], [10.389, 3.931, 8.64], [7.088, 10.355, 10.699], [8.56, 1.436, 9.271], [8.403, 1.866, 11.8], [7.817, 7.388, 10.639], [7.494, -0.088, 13.405], [9.216, 4.729, 5.998], [3.746, 9.859, 6.464], [6.428, 7.874, 8.325], [5.076, 3.48, 5.836], [2.205, 9.547, 5.924], [0.645, 10.102, 5.768], [0.906, 2.618, 6.098], [0.977, 9.071, 8.735], [0.717, 1.18, 5.296], [5.646, 3.17, 10.286], [3.995, 2.358, 6.365], [5.842, 6.102, 6.403], [2.51, 2.918, 5.973], [4.596, 0.791, 8.747], [4.232, 0.959, 10.31], [0.59, 2.769, 7.718], [10.373, 3.712, 5.422], [2.003, 9.467, 11.087], [10.183, 8.895, 5.073], [10.309, 8.161, 10.745], [0.335, 1.099, 10.987], [4.712, 0.425, 15.456], [9.438, 4.138, 21.836], [3.21, 5.041, 14.015], [9.496, 6.822, 19.524], [7.664, 0.094, 19.926], [0.689, 0.003, 22.129], [5.938, 7.912, 23.226], [2.434, 2.665, 23.228], [5.938, 9.386, 21.836], [4.21, 5.688, 19.983], [9.507, 1.549, 19.528], [5.937, 1.413, 21.643], [9.11, 1.278, 15.311], [3.934, 8.045, 15.979], [4.186, 1.368, 23.601], [0.687, 1.374, 23.601], [1.462, 2.217, 14.673], [5.958, 1.257, 19.439], [9.437, 2.667, 23.228], [2.439, 9.388, 21.842], [7.725, 9.683, 17.944], [5.934, 2.664, 23.227], [0.678, 2.684, 19.882], [0.687, 6.622, 23.601], [9.44, 7.916, 23.23], [2.318, 1.257, 19.438], [2.438, 1.416, 21.642], [7.677, 2.58, 19.855], [4.187, 0.002, 22.127], [4.185, 5.25, 22.121], [0.719, 9.615, 17.623], [5.94, 6.662, 21.639], [0.668, 7.995, 19.015], [7.683, 1.369, 23.599], [0.174, 2.335, 16.021], [7.774, 5.443, 19.882], [0.846, 4.173, 18.51], [7.688, 6.619, 23.594], [0.686, 5.255, 22.125], [4.114, 9.812, 17.127], [0.683, 3.816, 23.654], [8.063, 7.953, 18.821], [9.461, 3.071, 18.074], [0.642, 0.162, 19.993], [4.186, 3.81, 23.649], [7.584, 3.931, 18.425], [10.119, 8.306, 16.361], [9.443, 1.418, 21.644], [2.438, 7.914, 23.228], [5.726, 1.278, 12.249], [2.207, 5.774, 17.923], [2.706, 0.732, 12.603], [4.01, 7.829, 18.622], [7.686, 3.811, 23.65], [6.212, 5.812, 17.552], [9.44, 9.388, 21.841], [8.241, 6.329, 15.668], [9.488, 0.077, 18.016], [5.936, 4.135, 21.836], [2.411, 6.922, 19.486], [5.543, 3.164, 14.184], [4.189, 6.617, 23.594], [2.436, 6.665, 21.641], [9.448, 6.668, 21.642], [0.672, 4.269, 16.455], [7.686, 5.25, 22.123], [7.368, 3.953, 16.352], [2.434, 4.138, 21.839], [7.687, -0.0, 22.128], [4.189, 9.058, 23.653], [7.686, 9.06, 23.653], [0.69, 9.064, 23.658], [-0.272, 6.202, 15.991], [7.098, 1.374, 17.566], [4.1, 9.493, 11.987], [5.516, 3.278, 18.687], [9.226, 9.409, 14.434], [1.123, 1.337, 17.48], [9.711, 5.673, 17.935], [3.499, 2.011, 14.367], [6.98, 1.244, 15.5], [5.747, 6.923, 19.352], [5.022, 4.76, 13.209], [2.249, 7.052, 10.015], [0.729, 5.55, 20.039], [4.174, 0.548, 20.15], [1.68, 6.992, 15.254], [2.099, 4.842, 11.383], [5.737, 9.773, 18.308], [2.804, 3.262, 18.775], [5.673, 5.783, 15.025], [7.43, 9.751, 15.946], [3.518, 5.765, 16.113], [1.06, 6.001, 12.791], [-0.052, 5.163, 14.175]]}, "notes_on_the_results": {"known_limit": "Where our DFT code holds a lanthanide's 4f shell in the core, it uses pslibrary's PAW files with an added f projector. That projector was set by agreement with VASP, so a repeat in VASP isn't wholly independent. "}, "run_times": ["melt and quench of 2 cells with the learned potential PET-MAD, 64 runs (166 atoms): 2,064 to 7,037 s each on 4 vCPUs (AMD EPYC, Intel Xeon).", "r²SCAN relaxation in our DFT code, 128 runs (166 atoms): 518 to 2,985 s each on 16 vCPUs (AMD EPYC, Intel Xeon).", "HSE06 single point in our DFT code, 4 runs (166 atoms): 875 to 1,582 s each on 16 vCPUs (AMD EPYC, Intel Xeon)."]}